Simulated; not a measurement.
{"formula": "WSe2", "space_group": "P6_3/mmc", "property": "core-level shift in X-ray photoemission", "of": {"line": "Se 3d", "reference": "2H-NbSe₂, in space group 194"}, "method": {"name": "r²SCAN without spin–orbit coupling, with a core electron taken out of one atom in a supercell of 54 atoms, and the valence electrons relaxed (ΔSCF). Our own script subtracts the reference crystal's result", "program": "VASP 6.6.1, with our DFT code and pydefect 0.10.1 for a charged supercell's images", "known_error": "In our tests on 31 lines of mostly covalent crystals with a gap and no oxygen or halogen, it missed the measured shifts by 0.3 eV on average, usually too high, and by about 0.9 in diamond, AlN and ZnS, while in ionic oxides most shifts were about 1 eV too high."}, "notes": ["The hole leaves the supercell charged. The screening part includes a correction of +0.14 eV for its periodic images, with the electrons' permittivity of 6.3 to 14.4 that our DFT code gives in r²SCAN.", "Counted from the valence band's top, as the known error's measurements of such crystals are too, a shift tells as much of that top as of the atom's charge. Counted from the Fermi level, as most spectra are, the line would lie higher by up to that top's real distance from the conduction band. The top is r²SCAN's, whose error differs between kinds of state, so a small shift between two crystals with unlike tops may be the functional's.", "A positive shift is a higher binding energy than the reference's. The initial-state part is from the level's depth in the ground state, and the screening part is positive where the hole is screened less well than in the reference. Satellites, vibrations and surfaces are left out.", "The level's depth is from the crystal's own cell, and the screening part from two runs of the supercell with the same settings, with the hole and without. There the hole's atom is a species of its own, and the others may have softer PAW files.", "The reference was calculated at its measured structure.", "The remaining notes are on the crystal's structure and ground state.", "The gap in r²SCAN+rVV10 is typically 20 to 30% too narrow, by our tests."], "values": {"binding_energy_from_the_valence_band_top_eV": 54.19, "binding_energy_shift_eV": 1.09, "initial_state_part_eV": 0.65, "screening_part_eV": 0.44, "counted_from": "the valence band's top", "reference_counted_from": "the Fermi level"}, "structure": {"cell": {"a": 3.3, "c": 13.149}, "sites": [["W", "2c", "1/3", "2/3", 0.25], ["Se", "4f", "1/3", "2/3", 0.6233]], "relaxed_in": "r²SCAN+rVV10", "starting_structure": "a measured one from the Crystallography Open Database"}, "ground_state": {"method": "r²SCAN+rVV10", "program": "our DFT code", "energy_above_hull_meV_per_atom": 0, "magnetic_order": "none"}, "run_times": {"this_property": ["Our DFT code, r²SCAN DFPT permittivity and Born charges with their ground state (6 atoms, 363 k-points, 363-point k-mesh for the density and further k-points of its own for the field's response): 12 s on 16 vCPUs (AMD EPYC).", "pydefect, image-charge correction: 1 s on 4 vCPUs (AMD EPYC).", "Its runs, timed or not, include those on its reference."]}}